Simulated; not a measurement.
{"formula": "Na2C2", "space_group": "I4_1/acd", "property": "band gap under pressure", "method": {"name": "r²SCAN, from cells of slightly less and more volume with the shape and atoms relaxed, at 0 K", "program": "dft", "known_error": "In our tests of r²SCAN on nine mostly stiff crystals without moments, the gap's dE/d ln V was on average 1.0 eV from the measured one and its dE/dP 7 meV per GPa, though a soft crystal's error per GPa can be many times that."}, "notes": ["The remaining notes are on the crystal's structure and ground state.", "The gap in r²SCAN is typically 20 to 30% too narrow, by our tests."], "caution": "Some of these results are doubtful; see the notes after them.", "values": {"gap_slope_with_pressure_meV_per_GPa": -23.3, "gap_slope_with_log_volume_eV": 0.74, "least_direct_gap_slope_with_log_volume_eV": 0.57, "hydrostatic_bulk_modulus_GPa": 31.8}, "structure": {"origin_choice": 2, "cell": {"a": 6.721, "c": 12.523}, "sites": [["Na", "16e", 0.1864, 0, 0.25], ["C", "16f", 0.0659, 0.3159, 0.125]], "relaxed_in": "r²SCAN", "starting_structure": "a measured one from the Crystallography Open Database"}, "ground_state": {"method": "r²SCAN", "program": "dft", "energy_above_hull_meV_per_atom": 115, "band_gap_eV": 3.7, "magnetic_order": "none"}, "notes_on_the_results": {"notes": ["With 2% less and more volume (steps of 0.02 in ln V), and the shape and atoms relaxed, the pressure changes by +0.66 and −0.61 GPa, which is a bulk modulus of 31.8 GPa. Each 1% of volume changes a by 0.32% and c by 0.35%.", "The r²SCAN gap changes by −15 meV when squeezed and by +14 meV when stretched, so dE/d ln V is 0.74 eV and dE/dP is −23.3 meV per GPa.", "The least direct gap changes by −12 meV when squeezed and by +11 meV when stretched, so its dE/d ln V is 0.57 eV and its dE/dP is −18.1 meV per GPa.", "A slope of under 1 eV in the volume is within the method's error, so even its sign is unsure."]}, "run_times": {"this_property": ["r²SCAN relaxation in a fixed cell, 5 runs (16 atoms, 147 k-points): from 6 s (2 steps) to 10 s (3 steps) on 16 vCPUs (AMD EPYC), summing to 41 s.", "r²SCAN single point with band energies, 3 runs (16 atoms, 32 k-points, bands at 33 k-points): 7 to 8 s each on 4 vCPUs (AMD EPYC), summing to 23 s.", "Together these used 12 vCPU-minutes."]}}